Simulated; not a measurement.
{"formula": "Mn4Co8Ga3Ge", "space_group": "R-3m", "property": "plasma frequency and Fermi velocity", "method": {"name": "r²SCAN", "program": "The DFT code and BoltzTraP2 26.3.1", "known_error": "In our tests on 28 metals, its plasma frequencies missed the measured ones by 13% in the median and were mostly too high, most of all in the magnets Fe and FeSn, at 1.7 and 2.6 times the measured."}, "notes": ["BoltzTraP2 interpolated the bands from 6860 irreducible k-points. The sums over the Fermi surface are at 300 K, without spin–orbit coupling. The plasma frequency is Drude's, unscreened. All electrons are taken to have one mean free path λ, which isn't calculated. Correlations that make electrons heavier are left out.", "These are the figures of the magnetic order that is given, and can change much with that order.", "The remaining notes are on the crystal's structure and ground state.", "r²SCAN puts the magnetic metals Cr, Fe and Co too low in energy beside many of their compounds, so one that has been made can seem unstable, most of all where that element is among its competing phases.", "r²SCAN can give a metal moments that are too large, or that the real one lacks, and can choose the wrong order."], "caution": "The crystal's structure or ground state is in some doubt; see the notes after the results.", "values": {"plasma_frequency_eV": 2.92, "rms_fermi_velocity_1e5_m_per_s": 2.68, "resistivity_times_mean_free_path_1e-16_ohm_m2": 17.3, "lowest_plasma_frequency_eV": 2.84, "highest_plasma_frequency_eV": 2.96, "resistivity_times_mean_free_path_along_best_axis_1e-16_ohm_m2": 16.7, "resistivity_times_mean_free_path_along_worst_axis_1e-16_ohm_m2": 18.6, "spin_polarisation_of_current_percent": 56}, "structure": {"cell": {"a": 4.015, "c": 39.336}, "sites": [["Mn", "6c", 0, 0, 0.1244], ["Mn", "6c", 0, 0, 0.3751], ["Co", "6c", 0, 0, 0.0625], ["Co", "6c", 0, 0, 0.1869], ["Co", "6c", 0, 0, 0.3125], ["Co", "6c", 0, 0, 0.4381], ["Ga", "3a", 0, 0, 0], ["Ga", "6c", 0, 0, 0.25], ["Ge", "3b", 0, 0, 0.5]], "relaxed_in": "r²SCAN", "starting_structure": "a calculated one from the Materials Project"}, "ground_state": {"method": "r²SCAN", "program": "dft", "energy_above_hull_meV_per_atom": 1, "magnetic_order": "ferromagnetic", "kind_of_order_is_decided_in_this_method": false}, "notes_on_the_results": {"notes": ["The plasma frequency is 2.96 eV in the ab plane and 2.84 along c, with a root mean square of 2.92.", "The resistivity times λ is 16.7 × 10⁻¹⁶ Ω m² in the ab plane and 18.6 along c, with a harmonic mean of 17.3.", "The mean plasma frequency is 2.58 eV for the majority spin and 1.37 eV for the minority spin, which add in squares. In these sums the two spins have 0.37 and 0.16 states per eV and atom, with root-mean-square velocities of 2.83 and 2.29 × 10⁵ m/s. With one relaxation time, the current's spin polarisation is 56%, in favour of the majority spin.", "The remaining notes are on the crystal's structure and ground state.", "The magnetic order is undecided, since the lowest states are too close to rank with confidence."]}, "run_times": {"this_property": ["r²SCAN single point with band energies, 47 runs (16 atoms, 1,352 k-points, spin-polarised): from 41 s (bands at 255 k-points) to 1.9 min (bands at 312 k-points) on 16 vCPUs, summing to 48 min.", "BoltzTraP2, band interpolation and Boltzmann transport, 5 runs (16 atoms): from 6 s (22 bands, 49 irreducible k-points) to 67 s (23 bands, 2,475 irreducible k-points) on 4 vCPUs (AMD EPYC), summing to 1.8 min.", "BoltzTraP2, band interpolation and Boltzmann transport (16 atoms, 23 bands, 6,860 irreducible k-points): 4.0 min on 32 vCPUs (AMD EPYC).", "Together these used 15 vCPU-hours."]}}